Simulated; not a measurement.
{"formula": "MgMoRh6", "space_group": "P4/mmm", "property": "optical response and colour of a metal", "method": {"name": "r²SCAN", "program": "dft", "known_error": "In our tests on 21 metals, its reflectance near 633 nm missed the measured one by 4 percentage points in the median, but by 19 to 28 in copper, TiN and AuAl₂, and in an earlier test by 38 in VN."}, "notes": ["The spectrum is that of independent particles, without local fields or spin–orbit coupling. The free electrons' damping isn't calculated, but taken as 0.1 eV. The transitions between bands are smeared by 0.1 eV, and their lifetimes, which would smooth peaks and dips, are left out.", "A reflectance is a flat surface's at normal incidence, and the colour is that of its mirror reflection in daylight. They and ε are means over polarisations. The film is free-standing and has that mean ε, and the sunlight is AM1.5G. The sphere is far smaller than the wavelength, and a value for a range is a mean over photon energy. The dip is the lowest clear local minimum from 390 to 750 nm, and its place is only rough.", "The lowest plasmon is taken as the first energy at which ε₁ rises through zero with an ε₂ under 2, or under 5 if that zero is sharp. The strongest peak of energy loss can lie far higher. Over 8 eV ε₁ often grazes zero, so the plasmon can be many eV wide, and another zero could have counted. Its energy hasn't been tested against measurement."], "caution": "The crystal's structure or ground state is in some doubt; see the notes after the results.", "values": {"unscreened_plasma_energy_of_free_electrons_eV": 5.03, "least_unscreened_plasma_energy_over_polarisations_eV": 4.34, "polarisation_of_plasmon_and_onset": "across c", "lowest_plasmon_eV": 22.07, "interband_onset_eV": null, "reflectance_percent": {"450 nm": 71, "550 nm": 72, "633 nm": 69, "650 nm": 69}, "permittivity_at_633_nm": {"ε1": -9.3, "ε2": 47}, "dip_in_reflectance": {"wavelength_nm": 720, "reflectance_percent": 68}, "interband_ε2": {"0.5 eV": 82, "0.75 eV": 72, "1 eV": 75, "1.25 eV": 64, "1.5 eV": 53, "2 eV": 45, "3 eV": 23, "5 eV": 6.0}, "plasmonic_quality_−ε1/ε2_at_633_nm": 0.2, "colour_CIELAB": {"L*": 88, "a*": -2, "b*": 0, "C*": 2}, "sunlight_absorbed_by_an_opaque_piece_percent": 28, "daylight_through_a_10_nm_film_percent": 8, "width_of_hyperbolic_range_eV": 0.0, "absorption_of_a_small_sphere_in_water_um2_per_um3": {"400 to 700 nm": 6.9, "700 to 1350 nm": 2.5}, "mean_interband_ε2_from_800_to_2500_nm": 68}, "structure": {"cell": {"a": 3.842, "c": 7.664}, "sites": [["Mg", "1a", 0, 0, 0], ["Mo", "1b", 0, 0, 0.5], ["Rh", "1c", 0.5, 0.5, 0], ["Rh", "1d", 0.5, 0.5, 0.5], ["Rh", "4i", 0, 0.5, 0.2579]], "relaxed_in": "r²SCAN", "starting_structure": "a calculated one from the Alexandria database"}, "ground_state": {"method": "r²SCAN", "program": "dft", "energy_above_hull_meV_per_atom": 24, "magnetic_order": "none"}, "notes_on_the_results": {"notes": ["The free electrons' plasma energy is 5.03 eV (5.3 across c and 4.3 along c). The plasmon is given for light polarised across c, where the crystal conducts best. That polarisation's ε₁ first rises through zero at 0.75 eV, but with an ε₂ of 74 that is too damped to count as a plasmon. The lowest zero that is sharp, or has little loss, is the plasmon at 22.07 eV.", "For light polarised across c, the ε₂ of the transitions between bands is already over 1 at 0.3 eV, the lowest energy that is looked at, so no onset is given. A clear window, in which it stays under 1 just above the plasmon, is looked for only where the plasmon lies under 5 eV.", "At 633 nm, depending on the polarisation, it reflects 71% across c and 65% along c, a contrast of 6 points.", "The absorption of a small sphere of it in water has no strong, clear peak between 0.5 and 5 eV, but rises to 75 μm² per μm³ by 5 eV. The sphere's plasmon needs ε₁ near −3.5 and a small ε₂.", "From 1.67 eV to 1.78 eV, ε₁ is negative for one polarisation and positive for another, and that is the widest of several such stretches. But to count as hyperbolic it has to be larger in size than ε₂ in both, and no such range is 0.05 eV wide. Within that stretch it comes nearest at 1.72 eV, where ε is −6.6 + 49i across c and 1.0 + 45i along c.", "The remaining notes are on the crystal's structure and ground state.", "The crystal lies 24 meV per atom above another structure of this formula, one built by analogy with a form of ScMoRh₆, in space group P4/mmm too but with its atoms arranged differently."]}, "run_times": {"this_property": ["r²SCAN single point with independent-particle optics (8 atoms, 512 k-points, 136 bands, k·p interpolation between the k-points): 62 s on 4 vCPUs (AMD EPYC)."]}}